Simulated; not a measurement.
{"kind": "the pinning of a ferroelectric domain wall by a point defect", "material": "HfO₂", "phase": "the polar orthorhombic phase (Pca2₁), with its long axis a, its polar and spacer layers of oxygen stacked along b, and its polar axis c. Its non-polar parent is taken as the cubic fluorite", "condition": "on its own relaxed lattice", "wall": "180° wall on (010), with the tetragonal pattern reversed and the polar layers in register, which is locally Pbca", "domains": "B is A under the operation (a,b,−c) about a cation's site of the cubic fluorite. The tetragonal pattern is the oxygen columns' alternating shift along a.", "route": "As the wall moves, the threefold oxygens pass through the cations' plane, into the next tetrahedron along c. A layer that is half switched shears towards the monoclinic phase, and isn't counted as a form of this wall.", "defect": "Al in place of Hf paired with a vacancy of O, with a charge of +1", "site": "at (0, 0, 0) and (0.25, −0.25, −0.25) of the non-polar parent's cell. The oxygen's site has 3 cation neighbours in A and 3 in B", "method": "Plane-wave PAW DFT at 0 K, with no applied field and no zero-point energy, in our DFT code, whose builds are named with the runs below. The main method is r²SCAN+rVV10, on whose forces the structures were relaxed. The periodic cell has 168 sites and two walls, and is 35 Å long. Its vectors are held at the clean cell's, midway through a step. The defect repeats every 7.3 Å along the wall, one to 53 Å², and every energy is for that area. A uniform background balances its charge, with no correction. Its images make a charged sheet, whose field can attract a wall that is more polarisable than a domain. One wall was put at 4 places, 5.0 Å apart. At each, the defect began on its own site, wherever the switching had carried that, and its diffusion wasn't searched. Deep in a domain the defect lies 11.9 Å or more from either wall. Each time DFT relaxed it, the learned potential PET-MAD then relaxed 11 shaken copies, and DFT tried the lowest other forms that it found, and those from the wall's other places, if any. PET-MAD also relaxed up to 26 starts each time with one nearby oxygen moved by about 1 Å. DFT tried up to three low forms from those, and any like forms from the other places, short of a hop, which lowered none of the structures. Switching carries one part of the defect along, and a wall that leaves it behind wasn't calculated. A wall's stated distance leaves out any slide or lean of under a fifth of a step. At its lowest place, the host's moves and any empty site count from a clean cell whose wall lies only about there, which can shift them by 0.1 Å or more. A climbing elastic band joins each place to the next. It began on the clean wall's path, and on another too where PET-MAD found a lower one from other orders of the moving rows. The values in r²SCAN, PBEsol, LDA and HSE06 are single points on the main method's structures, stretched to each one's own lattice, which tend to agree better than separate relaxations would. Our DFT code's energies are on a shifted 2×2×1 k-mesh, at a cutoff of 540 eV (510 in HSE06). Its search for lower electronic states was on for each of those points, which were closed shells, without spin.", "numerical_checks": "For 55 cases in AlN, GaN and ZnO, a cell of 1.5 or 2 times the area, with longer columns, changed 54 bindings by 0.012 eV on average (7% of their mean size, and 0.15 eV at most, though some under 0.04 eV rose by half or more), and one by 0.22 eV, or 46% (GaN's N vacancy with a charge of +3, which took another form in the wider cell). But the barrier through the defect, less the clean wall's, fell in 46 of the 47 that have one, on average by about 100% of its mean size, and in nine enough to change its sign. For three defects in PbTiO₃, at 2.25 times the area, those two changes were 27% and 87%. For six at HfO₂'s Pbca wall, at twice the area, they were 7% and 104%, and for a charged vacancy the second changed sign. At another of HfO₂'s (010) walls three bindings fell by 8 to 38%, most for a charged vacancy that had held the wall partway through a step. So barriers, and such bindings, hold only for the cell that is named. Other walls of fluorites, and the niobates, hadn't been compared so. In 16 cases VASP's bindings on the same structures differed by 4% on average. Three times as many shaken copies changed none of 15 defects in AlN, HfO₂ and PbTiO₃ by over 1 meV, but shakes can miss a lower form altogether. Only fluorites can have had such starts, and the method says if they did. ", "series": ["The 180° wall on (010), with the tetragonal pattern reversed and the polar layers in register, which is locally Pbca, moving so that the threefold oxygens pass through the cations' plane, into the next tetrahedron along c, in HfO₂, on its own relaxed lattice, with a defect at (0, 0, 0) and (0.25, −0.25, −0.25) of the non-polar parent's cell, in a supercell of 168 sites, changing the defect", "The 180° wall on (010), with the tetragonal pattern reversed and the polar layers in register, which is locally Pbca, moving so that the threefold oxygens pass through the cations' plane, into the next tetrahedron along c, with Al in place of a cation paired with a vacancy of O, with a charge of +1, at (0, 0, 0) and (0.25, −0.25, −0.25) of the non-polar parent's cell, in a supercell of 168 sites, changing the crystal"], "lab_check": "No measured wall energy, barrier or binding energy was found for HfO₂ or ZrO₂, so these values are unchecked. Of the first twelve 180° walls calculated in Hf₀.₅Zr₀.₅O₂, the main method's lowest is the one that is locally Pbca, which is the one that has been imaged (PMC8814215). That is a weak test, since earlier calculations agree. A preprint's line scans find more La at two of HfO₂'s walls than in the domains (arXiv:2603.15041), and our mark, set beforehand, was that La paired with a vacancy binds by over 0.05 eV at more than half of the walls. It does so at four of the six that were calculated, one of them by only 0.07 eV, and the other two give no binding, since the vacancy hops. That too is weak, as it tests only a sign, and our rule for telling a hop was settled after those runs.", "doubts": ["Some of these results are doubtful; see the notes after them."], "frame": "The wall lies in the xy plane, with the domain A above it and B below, and a step moves it upwards, so that B grows. From the non-polar parent, A's cations are shifted against its anions towards +x, and B's towards −x, and at a 90° wall both towards +z as well. A row is a line of atoms along x.", "meanings": "The binding energy is how far the lowest of the wall's places lies below the defect deep in the domain that it prefers. It's about zero or negative for a defect that repels the wall. It's counted from the named site, and another may be far lower even in a domain. The highest climb is the largest rise from any place to a later one as the wall passes, where steps beyond those calculated are taken to have the clean barrier.", "binding_energy_eV": {"r²SCAN+rVV10": -0.004, "r²SCAN": -0.004, "PBEsol": -0.004, "LDA": -0.004, "HSE06": -0.005}, "energy_deep_in_B_less_that_deep_in_A_eV": {"r²SCAN+rVV10": 0.742, "r²SCAN": 0.71, "PBEsol": 0.71, "LDA": 0.77, "HSE06": 0.735}, "clean_wall's_barrier_eV": {"r²SCAN+rVV10": 0.826, "r²SCAN": 0.856, "PBEsol": 0.806, "LDA": 0.84, "HSE06": 0.93}, "highest_climb_to_pass_the_defect_upwards_and_downwards_eV": {"r²SCAN+rVV10": [1.781, 1.046], "r²SCAN": [1.784, 1.081], "PBEsol": [1.691, 0.988], "LDA": [1.775, 1.014], "HSE06": [1.877, 1.149]}, "agreement": "Every method puts the defect's binding energy to the wall within 0.02 of zero. The methods agree on the sign of the highest climb to pass the defect, in the harder direction, less the clean wall's barrier, and span 7% of the largest value.", "as_the_wall_passes": {"states": ["defect deep in A", "wall 8.1 Å below the pair's middle", "top of band 1", "wall 3.1 Å below the pair's middle", "top of band 2", "wall 1.9 Å above the pair's middle", "top of band 3", "wall 6.9 Å above the pair's middle", "defect deep in B"], "energies_eV": {"r²SCAN+rVV10": [0.0, 0.004, 0.934, 0.052, 1.285, 0.956, 1.781, 0.735, 0.742], "r²SCAN": [0.0, 0.004, 0.967, 0.05, 1.273, 0.922, 1.784, 0.703, 0.71], "PBEsol": [0.0, 0.004, 0.893, 0.039, 1.187, 0.893, 1.691, 0.703, 0.71], "LDA": [0.0, 0.004, 0.92, 0.039, 1.234, 0.958, 1.775, 0.761, 0.77], "HSE06": [0.0, 0.005, 1.039, 0.054, 1.322, 0.942, 1.877, 0.728, 0.735]}}, "in_r²SCAN+rVV10": {"clean_wall_energy_mJ_per_m2": -39, "single_domain": {"lattice_Å": {"a": 5.231, "b": 5.018, "c": 5.043}, "change_of_polarisation_as_the_wall_passes_by_Berry_phases_µC_per_cm2": 136.1}, "deep_in_A": {"Al in place of Hf": {"distances_to_the_nearest_counter_ions_Å": [1.91, 1.92, 1.97, 2.03, 2.06, 2.06, 3.31, 3.34], "Bader_charge": 2.59}, "a vacancy of O": {"distances_of_the_nearest_counter_ions_from_the_empty_site_Å": [2.27, 2.33, 2.39, 3.16]}, "from_the_first_part_to_the_second_Å": [-2.03, 0.55, -1.13], "furthest_move_of_a_host_atom": "O, by 0.37 Å"}, "deep_in_B": {"Al in place of Hf": {"distances_to_the_nearest_counter_ions_Å": [1.84, 1.89, 1.92, 1.97, 2.06, 2.65, 2.73, 3.18], "Bader_charge": 2.59}, "a vacancy of O": {"distances_of_the_nearest_counter_ions_from_the_empty_site_Å": [2.27, 2.32, 2.38, 3.14]}, "from_the_first_part_to_the_second_Å": [-3.5, 0.46, -0.75], "furthest_move_of_a_host_atom": "O, by 0.35 Å"}, "at_the_lowest_of_the_wall's_places": {"Al in place of Hf": {"distances_to_the_nearest_counter_ions_Å": [1.91, 1.92, 1.97, 2.03, 2.06, 2.06, 3.31, 3.35], "Bader_charge": 2.59}, "a vacancy of O": {"distances_of_the_nearest_counter_ions_from_the_empty_site_Å": [2.26, 2.33, 2.4, 3.17]}, "from_the_first_part_to_the_second_Å": [-2.04, 0.55, -1.13], "furthest_move_of_a_host_atom": "O, by 0.37 Å"}}, "from_the_last_filled_level_to_the_first_empty_one_on_the_k-mesh_deep_in_A_deep_in_B_and_at_the_lowest_place_eV": {"about": "The charged sheet bends the bands across this cell, which can narrow these by 1 eV or more, and in a squat cell its images can widen them. So they're neither the crystal's gap nor a lone defect's level.", "r²SCAN+rVV10": [4.1, 3.55, 4.08], "HSE06": [5.19, 4.59, 5.17], "with_the_walls_and_no_defect": {"r²SCAN+rVV10": 5.1, "HSE06": 6.25}}, "structure_in_r²SCAN+rVV10": {"about": "The atoms within 3.9 Å of the first-named part of the defect at the lowest of the wall's places, in Å from it.", "atoms": ["Al 0.000 0.000 0.000", "O 0.504 -0.879 -1.619", "O 1.066 1.057 1.200", "O -1.348 -1.236 0.739", "O 1.085 -1.465 0.883", "O -1.409 1.237 0.852", "O 0.505 1.642 -1.136", "Hf 2.356 -0.246 2.225", "Hf 2.303 2.303 -0.152", "O -2.027 -1.912 -1.794", "O 0.552 -0.812 3.199", "Hf -0.190 -2.529 2.212", "Hf -2.654 -0.284 2.120", "O 3.137 0.623 -1.183", "Hf -0.182 2.644 2.167", "Hf 2.277 -2.746 -0.054", "Hf 2.255 -0.320 -2.768", "Hf -2.766 2.485 -0.054", "Hf -0.234 2.567 -2.769", "Hf -0.244 -2.584 -2.755", "O 0.758 -3.587 -1.234"]}, "notes_on_the_results": {"doubts": ["Band 2 has a well on its way. Between its images the highest climbs, upwards and downwards, are 1.23 and 0.68 eV in r²SCAN+rVV10, while the other values count only its top and its ends."]}, "run_times": ["r²SCAN+rVV10 relaxation of the unit cell in our DFT code, with starts or steps proposed by the learned potential PET-MAD, and its Berry phases (12 atoms): 73 s on 8 vCPUs (AMD EPYC).", "r²SCAN+rVV10 relaxations and elastic bands of a clean wall in our DFT code, with starts or steps proposed by the learned potential PET-MAD (84 atoms): 2,595 s on 8 vCPUs (AMD EPYC).", "r²SCAN+rVV10 single points in our DFT code, with a search for lower electronic states, 2 runs (84 to 168 atoms): 558 to 1,245 s each on 8 vCPUs (AMD EPYC).", "r²SCAN+rVV10 relaxations and elastic bands of the clean wall in the defect's cell, in our DFT code, with starts or steps proposed by the learned potential PET-MAD (168 atoms): 2,444 s on 16 vCPUs (AMD EPYC).", "r²SCAN+rVV10 relaxations of the defect with the wall at one place, in our DFT code, with starts or steps proposed by the learned potential PET-MAD, 6 runs (167 atoms): 332 to 560 s each on 8 vCPUs (AMD EPYC).", "r²SCAN+rVV10 relaxations in our DFT code, where the defect's forms at the wall's places differed, from each other's (167 atoms): 639 s on 8 vCPUs (AMD EPYC).", "a search by the learned potential PET-MAD for forms of the defect with one anion moved far, and r²SCAN+rVV10 relaxations in our DFT code of any low ones, 6 runs (167 atoms): 127 to 1,686 s each on 16 vCPUs (Intel Xeon, Intel Xeon 6975P-C).", "r²SCAN+rVV10 elastic bands of one step of the wall, in our DFT code, with starts or steps proposed by the learned potential PET-MAD, 2 runs (167 atoms): 1,872 to 2,175 s each on 8 vCPUs (AMD EPYC).", "r²SCAN+rVV10 elastic bands of one step of the wall, in our DFT code, with starts or steps proposed by the learned potential PET-MAD (167 atoms): 2,683 s on 16 vCPUs (AMD EPYC).", "r²SCAN relaxation of the unit cell in our DFT code, with starts or steps proposed by the learned potential PET-MAD, and its Berry phases (12 atoms): 61 s on 8 vCPUs (AMD EPYC).", "r²SCAN single points in our DFT code, with a search for lower electronic states (168 atoms): 1,211 s on 8 vCPUs (AMD EPYC).", "PBEsol relaxation of the unit cell in our DFT code, with starts or steps proposed by the learned potential PET-MAD, and its Berry phases (12 atoms): 63 s on 8 vCPUs (AMD EPYC).", "PBEsol single points in our DFT code, with a search for lower electronic states (168 atoms): 417 s on 8 vCPUs (AMD EPYC).", "LDA relaxation of the unit cell in our DFT code, with starts or steps proposed by the learned potential PET-MAD, and its Berry phases (12 atoms): 55 s on 8 vCPUs (AMD EPYC).", "LDA single points in our DFT code, with a search for lower electronic states (168 atoms): 275 s on 8 vCPUs (AMD EPYC).", "HSE06 relaxation of the unit cell in our DFT code, with starts or steps proposed by the learned potential PET-MAD (12 atoms): 63 s on 8 vCPUs (AMD EPYC).", "HSE06 single points in our DFT code, with a search for lower electronic states, 2 runs (167 to 168 atoms): 107 to 205 s each on one H200.", "r²SCAN+rVV10 single points in our DFT code, with a search for lower electronic states (167 atoms): 2,104 s on 16 vCPUs (AMD EPYC).", "r²SCAN single points in our DFT code, with a search for lower electronic states (167 atoms): 1,626 s on 16 vCPUs (AMD EPYC).", "PBEsol single points in our DFT code, with a search for lower electronic states (167 atoms): 392 s on 16 vCPUs (AMD EPYC).", "LDA single points in our DFT code, with a search for lower electronic states (167 atoms): 472 s on 16 vCPUs (AMD EPYC)."]}